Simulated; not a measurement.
{"formula": "KAu(SO4)2", "space_group": "C2/c", "property": "elastic stiffness", "method": {"name": "r²SCAN, from the stresses under strains of about 1% with the atoms relaxed, at 0 K", "program": "dft", "known_error": "In our tests of r²SCAN on semiconductors and insulators without moments, the bulk modulus was typically 6% from the measured one (167 crystals), and the shear modulus 4%, mostly too high (57)."}, "notes": ["The constants are the independent ones, in Voigt's notation, with x along a and y in the plane of a and b.", "The first three moduli are a polycrystal's, as Hill's means of Reuss's and Voigt's bounds, and they give the sound speeds and the Debye temperature. The hydrostatic bulk modulus is a single crystal's, in the limit of zero pressure. The minimum conductivity is Cahill's estimate of what vibrations alone would carry in the same solid fully disordered, at high temperature, and isn't the crystal's.", "An elastically stable crystal can still have unstable vibrations.", "The values leave out spin–orbit coupling.", "The remaining notes are on the crystal's structure and ground state.", "In our tests on compounds of Rh, Ir, Pd, Pt or Au with oxygen or a halogen, the gap in r²SCAN was typically 30 to 50% narrower than HSE06's, which may itself be too wide."], "caution": "Some of these results are doubtful; see the notes after them.", "structure": {"cell": {"a": 11.157, "b": 7.267, "c": 9.462, "beta": 118.41}, "sites": [["K", "4e", 0, 0.4759, 0.25], ["Au", "4a", 0, 0, 0], ["S", "8f", 0.199, 0.0174, 0.861], ["O", "8f", 0.1142, 0.112, 0.2171], ["O", "8f", 0.1479, 0.2017, 0.8207], ["O", "8f", 0.1581, 0.4881, 0.5844], ["O", "8f", 0.1731, 0.064, 0.495]], "relaxed_in": "r²SCAN", "starting_structure": "a measured one from the Crystallography Open Database"}, "values": {"bulk_modulus_GPa": 25.0, "shear_modulus_GPa": 14.4, "young_modulus_GPa": 36.3, "poisson_ratio": 0.26, "elastically_stable": true, "elastic_constants_GPa": {"C11": 68.0, "C12": 7.3, "C13": 16.7, "C22": 31.4, "C23": 8.5, "C33": 89.5, "C44": 9.0, "C55": 26.9, "C66": 6.9, "C15": -11.5, "C25": -2.4, "C35": 0.5, "C46": -4.4}, "density_g_per_cm3": 4.22, "hydrostatic_bulk_modulus_GPa": 21.9, "bulk_modulus_bounds_GPa": [21.9, 28.2], "shear_modulus_bounds_GPa": [9.8, 19.0], "universal_anisotropy_index": 4.9, "bulk_over_shear_modulus": 1.74, "young_moduli_along_x_y_z_GPa": [59.2, 30.0, 83.4], "linear_compressibilities_along_x_y_z_per_TPa": [11.4, 28.0, 6.35], "longitudinal_sound_speed_km_per_s": 3.24, "transverse_sound_speed_km_per_s": 1.85, "mean_sound_speed_km_per_s": 2.05, "debye_temperature_K": 253, "minimum_lattice_thermal_conductivity_W_per_m_K": 0.66}, "ground_state": {"method": "r²SCAN", "program": "dft", "energy_above_hull_meV_per_atom": 0, "magnetic_order": "none"}, "notes_on_the_results": {"notes": ["The crystal is so anisotropic that its polycrystal's shear modulus, and what follows from that, is only a rough guide."]}, "run_times": {"this_property": ["r²SCAN relaxation in a fixed cell for the elastic constants, 9 runs (24 atoms, 63 k-points): from 9 s (2 steps) to 39 s (8 steps) on 16 vCPUs (AMD EPYC), summing to 3.9 min."]}}